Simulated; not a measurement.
{"formula": "NaBiO2", "space_group": "C2/c", "property": "electric field gradients and quadrupole couplings", "method": {"name": "r²SCAN", "program": "dft", "known_error": "In our tests on 74 crystals, 83 quadrupole couplings of various elements lay typically 10% from the measured ones, and within 25% four times in five, though small ones can be far off."}, "notes": ["The gradients are for atoms at rest. Vzz is the tensor's principal value of largest size. A coupling is the size of eQVzz/h, for the isotope's tabulated quadrupole moment Q (Stone, IAEA, INDC(NDS)-0833, 2021, and for Bi arXiv:2503.19488). The gradients are calculated with harder PAW data than usual, which can change the gradients at elements other than Bi by about a tenth.", "Spin–orbit coupling is left out, which can move the gradients at and beside Bi. In our tests it moved some heavy elements' by next to nothing, and Bi's in Bi₂Se₃ by over half.", "The remaining notes are on the crystal's structure and ground state.", "The gap in r²SCAN is typically 20 to 30% too narrow, by our tests."], "values": {"sites": {"Na": {"Vzz_1e21_V_per_m2": -1.19, "asymmetry": 0.05, "isotope": "23Na", "quadrupole_coupling_size_MHz": 2.99, "highest_NQR_line_MHz": 1.5}, "Bi": {"Vzz_1e21_V_per_m2": -58.7, "asymmetry": 0.77, "Vzz_axis": "along b", "isotope": "209Bi", "quadrupole_coupling_size_MHz": 599, "highest_NQR_line_MHz": 94.8}, "O": {"Vzz_1e21_V_per_m2": 6.25, "asymmetry": 0.53, "isotope": "17O", "quadrupole_coupling_size_MHz": 3.87, "highest_NQR_line_MHz": 1.1}}}, "structure": {"cell": {"a": 7.374, "b": 7.223, "c": 5.883, "beta": 127.64}, "sites": [["Na", "4e", 0, 0.1275, 0.25], ["Bi", "4e", 0, 0.6182, 0.25], ["O", "8f", 0.2114, 0.4237, 0.249]], "relaxed_in": "r²SCAN", "starting_structure": "a measured one from the Crystallography Open Database"}, "ground_state": {"method": "r²SCAN", "program": "dft", "energy_above_hull_meV_per_atom": 0, "magnetic_order": "none"}, "notes_on_the_results": {"notes": ["By Löwdin's projections, Bi's p orbital along the axis of Vzz holds 0.76 electrons, and the two across it 0.57 each on average. These counts move charge from anions to cations, so they compare only between sites with like neighbours, and to about 0.03 electron. In our tests an imbalance of under 0.2 electron followed the gradient poorly."]}, "run_times": {"this_property": ["r²SCAN single point with electric field gradients (8 atoms, 294 k-points, 800 eV cutoff): 15 s on 4 vCPUs (AMD EPYC).", "r²SCAN single point (8 atoms, 294 k-points): 10 s on 4 vCPUs (AMD EPYC).", "Together these used 1.7 vCPU-minutes."]}}